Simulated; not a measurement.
{"formula": "NbMnRu2", "space_group": "P4/mmm", "property": "Mössbauer parameters", "of": {"nucleus": "99Ru"}, "method": {"name": "r²SCAN", "program": "dft", "known_error": "In our tests its isomer shifts missed 11 measured ones by 0.06 mm/s on average, of a range of 1.9."}, "notes": ["The parameters are for atoms at rest. Velocities are for the γ ray of 89.4 keV. The coupling is eQVzz, for the excited level's tabulated quadrupole moment Q of +231 mb (Stone, IAEA, INDC(NDS)-0833, 2021).", "The hyperfine field rests on the calculated magnetic order, leaves out its orbital and dipolar parts, which can be as large, and isn't given as a value. In our tests on two oxides, with parallel spins, it was 0.9 and 2.9 times the measured one.", "The isomer shift is against Ru metal, from the density at the nucleus by a straight line that is fitted to the measured shifts of 11 sites. Four of those are complex ions, which we calculated in salts of our own choice. We haven't compared this nucleus's calculated couplings with measured ones.", "The gradients are those of the magnetic state, whose order, uneven filling of the orbitals or slight distortion can give a site a gradient or an asymmetry that the structure's symmetry forbids.", "The remaining notes are on the crystal's structure and ground state.", "A non-collinear magnetic order, of which none was calculated, may be lower.", "r²SCAN can give a metal moments that are too large, or that the real one lacks, and can choose the wrong order."], "structure": {"cell": {"a": 3.138, "c": 6.041}, "sites": [["Nb", "1a", 0, 0, 0], ["Mn", "1b", 0, 0, 0.5], ["Ru", "2h", 0.5, 0.5, 0.2514]], "relaxed_in": "r²SCAN", "starting_structure": "a calculated one from the Open Quantum Materials Database"}, "values": {"sites": {"Ru": {"isomer_shift_mm_per_s": -0.1, "quadrupole_coupling_mm_per_s": -0.41, "Vzz_1e21_V_per_m2": -5.32, "asymmetry": 0.08, "Vzz_axis": "at 51° to its shortest bond (to Nb)", "contact_hyperfine_field_T": null}}}, "ground_state": {"method": "r²SCAN", "program": "dft", "energy_above_hull_meV_per_atom": 20, "magnetic_order": "antiferromagnetic"}, "notes_on_the_results": {"notes": ["At Ru the calculation gives a contact hyperfine field of size 6.3 T.", "By Löwdin's projections, Ru's d orbitals hold 7.44 electrons, and dxy + dx²−y² − (dxz + dyz)/2 − dz² is −0.07, with z along the axis of Vzz. These counts move charge from anions to cations, so they compare only between sites with like neighbours, and to about 0.03 electron. A positive imbalance makes Vzz more positive, but uneven p orbitals, which aren't counted, often outweigh it.", "The remaining notes are on the crystal's structure and ground state.", "The crystal lies 20 meV per atom above another structure of this formula, one from the Materials Project in space group Fm-3m."]}, "run_times": {"this_property": ["r²SCAN single point with electric field gradients, 2 runs (16 atoms, spin-polarised): 29 s (384 k-points) and 54 s (784 k-points) on 16 vCPUs (AMD EPYC).", "r²SCAN single point (16 atoms, 384 k-points, spin-polarised): 60 s on 16 vCPUs (Intel Xeon).", "Together these used 38 vCPU-minutes."]}}